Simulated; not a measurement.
{"formula": "AgCuHgSnS4", "space_group": "I-4", "property": "Raman spectrum", "method": {"name": "harmonic modes at Γ, from force constants by perturbation theory in r²SCAN", "program": "The DFT code, with our own scripts for the modes and their symmetries", "known_error": "In our tests on 8 metals, half of 23 measured Raman lines were met within 2.1%, but three were 13 to 15% off."}, "notes": ["Only a few kinds of bond are examined in naming a mode's motion, so it may also stretch others.", "The lines' areas aren't calculated.", "The k-points can move a metal's low modes far: in our tests a denser mesh raised one by half in one metal, and made a large imaginary one real in another.", "The values leave out spin–orbit coupling.", "The remaining notes are on the crystal's structure and ground state.", "r²SCAN puts Cu's and Ag's filled d levels too high, so such a compound's gap is typically 0.6 to 1.1 eV too narrow, and can close."], "caution": "Some of these results are doubtful; see the notes after them.", "values": {"lines_allowed_by_symmetry": 15, "strongest_line_cm-1": null, "strongest_line_percent_of_area": null, "strongest_line_efficiency_1e-9_per_cm_per_sr": null, "total_efficiency_1e-9_per_cm_per_sr": null, "lines": [{"frequency_cm-1": 32, "symmetry": "E", "kinetic_energy_and_motion": "Hg 43%, Ag 37%"}, {"frequency_cm-1": 45, "symmetry": "B", "kinetic_energy_and_motion": "Hg 59%, Sn 26%"}, {"frequency_cm-1": 49, "symmetry": "B", "kinetic_energy_and_motion": "Ag 61%, Cu 23%"}, {"frequency_cm-1": 77, "symmetry": "E", "kinetic_energy_and_motion": "Sn 33%, Cu 25%, Ag 21%"}, {"frequency_cm-1": 122, "symmetry": "E", "kinetic_energy_and_motion": "Cu 41%, Sn 22%, Ag 16%"}, {"frequency_cm-1": 131, "symmetry": "B", "kinetic_energy_and_motion": "Cu 58%, Sn 17%"}, {"frequency_cm-1": 208, "symmetry": "E", "kinetic_energy_and_motion": "S 78%"}, {"frequency_cm-1": 220, "symmetry": "B", "kinetic_energy_and_motion": "S 82%"}, {"frequency_cm-1": 244, "symmetry": "E", "kinetic_energy_and_motion": "S 86%"}, {"frequency_cm-1": 246, "symmetry": "A", "kinetic_energy_and_motion": "S 100%"}, {"frequency_cm-1": 270, "symmetry": "A", "kinetic_energy_and_motion": "S 100%"}, {"frequency_cm-1": 278, "symmetry": "B", "kinetic_energy_and_motion": "S 90%; stretches Cu–S"}, {"frequency_cm-1": 312, "symmetry": "A", "kinetic_energy_and_motion": "S 100%; stretches Sn–S"}, {"frequency_cm-1": 319, "symmetry": "E", "kinetic_energy_and_motion": "S 83%, Sn 16%; stretches Sn–S"}, {"frequency_cm-1": 334, "symmetry": "B", "kinetic_energy_and_motion": "S 81%, Sn 18%; stretches Sn–S"}], "optical_modes_by_where_symmetry_allows_them": {"Raman": "3A", "Raman and infrared": "6B + 6E"}}, "structure": {"cell": {"a": 5.737, "c": 11.142}, "sites": [["Ag", "2a", 0, 0, 0], ["Cu", "2b", 0, 0, 0.5], ["Hg", "2c", 0, 0.5, 0.25], ["Sn", "2d", 0, 0.5, 0.75], ["S", "8g", 0.2199, 0.2426, 0.6176]], "relaxed_in": "r²SCAN", "starting_structure": "a calculated one from the Open Quantum Materials Database"}, "ground_state": {"method": "r²SCAN", "program": "dft", "energy_above_hull_meV_per_atom": 2, "magnetic_order": "none"}, "notes_on_the_results": {"notes": ["In r²SCAN the crystal has no gap, so any laser would be in resonance.", "A separate calculation of its harmonic spectrum, by frozen waves, found no imaginary mode at its own wavevectors."]}, "run_times": {"this_property": ["r²SCAN DFPT Γ-point phonons with their ground state (8 atoms, 576 k-points): 18 min on 16 vCPUs (AMD EPYC)."]}}